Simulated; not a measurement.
{"formula": "MoO3", "space_group": "P2_1/m", "property": "point defect", "of": {"defect": "W on Mo's site"}, "method": {"name": "HSE06 supercell at one k-point, with the atoms relaxed from where r²SCAN+rVV10 left them after a search in PBEsol, and corrected for its size, with r²SCAN+rVV10's changes of energy in a larger supercell of 144 atoms", "program": "VASP 6.6.1, with our DFT code for the band gap and the permittivities, and pydefect 0.10.1 for the correction", "known_error": "This sort of defect wasn't checked systematically, but donors' levels deeper than 0.1 eV were 0.3 eV from measured ones on average, and anion vacancies' 0.5 eV; those tests had no larger supercell and no relaxation in the hybrid."}, "notes": ["Charges from +4 to −2 were calculated, in a supercell of 72 atoms whose images lie 9.6 Å apart. There, at one mean-value k-point, away from Γ, VASP relaxed 34 defect structures with PBEsol, and then, with r²SCAN+rVV10, the best at each charge that the defect held. A relaxation stops, often at its first step in the second functional, once it is predicted to gain under 4 meV more in the first or 8 meV in the second, and that gain is counted. One that runs out of steps may have up to 50 meV left. The size correction (after Kumagai and Oba) uses a static permittivity of 6 to 29 by axis.", "Where W has a partly filled d or f shell, its levels are less sure, since its starting structures and spins are r²SCAN's, and a hybrid too can misplace such a shell.", "An electron that might trap itself beside it wasn't sought. Only the nearest neighbours are listed, so longer bonds may be left out.", "In such a compound of Mo, HSE06's gap may be too wide as well as too narrow, and the levels' depths err with it.", "The remaining notes are on the crystal's structure and ground state.", "The gap in r²SCAN+rVV10 is typically 20 to 30% too narrow, by our tests."], "caution": "Some of these results are doubtful; see the notes after them.", "values": {"host_band_gap_eV": 3.54, "stable_charges": null, "transition_levels": [{"charges": "+3/0", "above_valence_band_eV": null, "below_conduction_band_eV": null}]}, "structure": {"cell": {"a": 3.906, "b": 3.677, "c": 7.076, "beta": 103.56}, "sites": [["Mo", "2e", 0.1672, 0.25, 0.2102], ["O", "2e", 0.2275, 0.25, 0.4517], ["O", "2e", 0.5961, 0.25, 0.1778], ["O", "2e", 0.9438, 0.25, 0.8674]], "relaxed_in": "r²SCAN+rVV10", "starting_structure": "a calculated one from the Materials Project"}, "ground_state": {"method": "r²SCAN+rVV10", "program": "our DFT code", "energy_above_hull_meV_per_atom": 24, "magnetic_order": "none"}, "notes_on_the_results": {"notes": ["VASP then relaxed the perfect cell and seven of the defect's structures in HSE06, on the same lattice but without dispersion forces. The perfect cell's atoms moved by up to 0.05 Å, which gained 0.55 eV, and the defect's structures were given the same moves beforehand. The valence-band top is the perfect cell's highest level, moved by r²SCAN's step from its k-point to the true top. The gap of 3.54 eV is HSE06's by our DFT code on r²SCAN's structure, plus the 0.26 eV by which relaxing widened it at the cell's k-point.", "The study in r²SCAN has these doubts. The closed shell at a charge of +2 came out unstable beside a stable open one, from whose structure it wasn't started. So a lower form or spin of it may have been missed, and its energy and levels aren't settled. The hybrid started only from its structures, so a level beside a charge of +2 isn't settled here either.", "With r²SCAN+rVV10, VASP also relaxed the states that are stable or nearly so in a larger supercell, of 144 atoms whose images lie 12.2 Å apart, and corrected them likewise. That changed their energies by −0.46 eV at +3, −0.11 eV at +2, +0.03 eV at +1 and 0.00 eV at 0. HSE06 wasn't run in that cell, and its energies at those charges are given the same changes. A still larger cell might move a level by up to as much again, either way.", "As the Fermi level rises through the gap, the defect's charge seems to go from +3 to 0. (+3/0) isn't settled, and came out 0.82 eV above the valence-band top and 2.73 eV below the conduction-band bottom. It takes more than one electron at once (negative U), and there the charge +2 lies 0.19 eV higher and +1 lies 0.43 eV higher. No negative state was found to be stable in the gap (though the crossing (0/−2) lies only 0.22 eV inside the conduction band).", "Counting from the valence-band top, the study from r²SCAN+rVV10's energies, in HSE06's gap of 3.28 eV on r²SCAN's structure, has (+3/0) at 0.65 eV. Not all of that study's levels are settled.", "At a charge of 0, it has 4 O at 1.69 to 1.94 Å, where Mo had 4 O at 1.65 to 1.93 Å. At a charge of +3, with one unpaired electron and 88% of the atoms' spin on two O, it has 5 O at 1.74 to 2.04 Å, where Mo had 4 O at 1.65 to 1.93 Å (of which 1 O is now 2.16 Å away), and lies 0.7 Å off the site, and one O atom has moved 1.2 Å off its site.", "At a charge of +4 the run of a structure that isn't among the stable ones in r²SCAN didn't finish soundly, and is left out.", "The defect's own relaxation in HSE06 gained 0.07 eV at +3, 0.05 eV at +2, 0.05 eV at +1, 0.01 eV at 0 and 0.12 eV at −2.", "The following capture's numbers are only for information, and aren't settled, since one of its two states isn't counted as stable. At a charge of +3 the defect can capture an electron from the conduction-band bottom, which frees 2.54 eV. The atoms then move, by 3.0 amu^½ Å in mass-weighted distance, and give 1.34 eV to phonons, so the emission peaks at 1.20 eV. Of that relaxation, 0.23 eV is the correction for the cell's size, mostly for the ions' polarisation beyond it. The motion and its forces are only those within the cell. By the forces that set off that motion, the phonons' mean energy is 79 meV, and so the Huang–Rhys factor is 17. That makes the band 0.77 eV wide at half its height in the cold, and 0.80 eV at 300 K. The two states' parabolas cross 0.27 eV up, which is the classical barrier to capture without light. Any error in HSE06's gap passes into these energies. This capture is at the level (+3/+2), 1.01 eV above the valence-band top and 2.54 eV below the conduction-band bottom. That isn't among the levels above, since the state at a charge of +2 misses being stable by 0.19 eV where it comes nearest. In that state, it has 6 O at 1.76 to 2.09 Å, where Mo had 4 O at 1.65 to 1.93 Å, and lies 0.6 Å off the site, and one O atom has moved 1.1 Å off its site.", "The remaining notes are on the crystal's structure and ground state.", "The crystal lies 24 meV per atom above another structure of this formula, in space group P2_1/c."]}, "run_times": {"this_property": ["Our DFT code, r²SCAN single point, 2 runs (8 atoms): 6 s (90 k-points) and 10 s (384 k-points) on 4 vCPUs (AMD EPYC).", "Our DFT code, r²SCAN single point with band energies, 4 runs (8 atoms): from 7 s (90 k-points, bands at 32 k-points) to 10 s (192 k-points, bands at 4 k-points) on 4 vCPUs (AMD EPYC), summing to 33 s.", "Our DFT code, HSE06 single point with band energies (8 atoms, 90 k-points, bands at 7 k-points): 35 s on 16 vCPUs (AMD EPYC).", "Our DFT code, r²SCAN DFPT Γ-point phonons, permittivity and Born charges with their ground state (8 atoms, 90 k-points, further k-points of its own for the field's response): 23 s on 4 vCPUs (Intel Xeon 6975P-C).", "pydefect, finite-size charge corrections, 57 runs: 2 to 5 s each on 4 vCPUs (AMD EPYC), summing to 2.3 min.", "Its runs, timed or not, include those on the perfect crystal, and the semilocal search for the defect's structures."]}}